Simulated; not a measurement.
{"formula": "Fe2O3", "space_group": "R-3c", "property": "relaxed structure and ground state", "method": {"name": "r²SCANh", "program": "dft", "in_general": "The crystal is relaxed with density functional theory in a plane-wave PAW code, using r²SCANh, a hybrid of r²SCAN with a tenth of exact exchange, with spin. DFT starts from a learned potential's guess (PET-MAD or PET-OMat) where that lies near the starting structure, and from the starting structure too where the guess goes far. A few collinear magnetic orders are tried wherever a moment survives, and the relaxation keeps the starting symmetry unless such an order lowers it. All this is at 0 K, for perfectly ordered crystals, without zero-point energy, spin–orbit coupling, a Hubbard U or long-range dispersion forces. Here r²SCAN relaxes each crystal first and searches its magnetic orders. r²SCANh then relaxes it again on a coarser k-mesh, and its energy is corrected to the usual mesh by the change that r²SCAN shows between the two. That leaves an error of about 2 meV per atom in an insulator, and up to 20 in a metal. Where both functionals give a crystal no moments and a gap of over 0.15 eV, and r²SCAN shows that the coarser mesh displaces its structure, that is corrected in the same way."}, "structure": {"cell": {"a": 5.014, "c": 13.732}, "sites": [["Fe", "12c", 0, 0, 0.1446], ["O", "18e", 0.3066, 0, 0.25]], "relaxed_in": "r²SCANh", "starting_structure": "a measured one from the Crystallography Open Database", "before_relaxation": {"space_group": "R-3c", "cell": {"a": 5.036, "c": 13.747}, "sites": [["Fe", "12c", 0, 0, 0.1448], ["O", "18e", 0.3061, 0, 0.25]]}}, "values": {"volume_Å3_per_atom": 9.97, "density_g_per_cm3": 5.32, "formation_energy_eV_per_atom": -1.832, "band_gap_eV": 2.86, "least_direct_gap_eV": 2.88, "magnetic_order": "antiferromagnetic", "net_spin_moment_μB_per_formula_unit": 0.0, "largest_atomic_spin_moment_μB": 3.86}, "measured": ["Measured at an unlisted temperature: a = 5.036 Å and c = 13.747 Å (Maslen et al., Acta Crystallographica B, 1994; COD 2101167). The relaxed volume is 1.0% smaller. In the measured cell, the relaxed fractional coordinates put every atom within 0.01 Å of its measured place."], "notes_on_the_results": {"notes": ["Relaxed Fe₂O₃: space group R-3c, 10 atoms in the primitive cell, 9.97 Å³ per atom, 5.32 g/cm³", "Neighbours: Fe has 6 O (3 at 1.93 and 3 at 2.11 Å) [FeO₆ octahedron, angles 78 to 103°]. O has 4 Fe (2 at 1.93 and 2 at 2.11 Å). The shortest Fe–Fe distance is 2.90 Å.", "Formation energy: −1.832 eV per atom, from ferromagnetic bcc Fe (space group Im-3m) and O₂ molecules.", "Magnetism: antiferromagnetic, with no net moment. Spins are opposed in all of the Fe–Fe pairs at 2.90 Å and in none at 2.96 Å. The moments within atomic spheres, whose radii are about 0.4 of each atom's shortest bond and so grow with it, are Fe ±3.86 μB. r²SCAN searched the magnetic orders from 13 collinear starts, and its best with opposed spins was then relaxed in r²SCANh, as were parallel spins. In r²SCANh it lies 284 meV per Fe below them. In r²SCAN itself, the best order with opposed spins lies 398 meV per Fe below parallel spins.", "r²SCAN had relaxed the crystal to 9.96 Å³ per atom.", "Band gap (r²SCANh): 2.86 eV, indirect, from a point near k = (0.17, 0.41, 0.11) to a point near k = (0.25, 0.33, 0.67). At their nearest, the two edges' k-points lie 0.28 Å⁻¹ apart. The least direct gap is 2.88 eV, at a point near k = (0.17, 0.41, 0.11). On this structure r²SCAN's gap is 1.51 eV, and its least direct gap is 1.53 eV. Here k is in the reciprocal axes of the conventional cell."]}, "run_times": {"this_calculation": ["r²SCAN single point, 21 runs: from 3 s (10 atoms, 5×5×5 k-mesh, light settings) to 24 s (20 atoms, 64 k-points, spin-polarised, light settings) on 4 vCPUs, summing to 3.2 min.", "r²SCAN single point (10 atoms, 432 k-points, spin-polarised): 7 s on 16 vCPUs (Intel Xeon).", "r²SCAN relaxation, 2 runs (10 atoms, spin-polarised): 12 s (108 k-points, 7 steps) and 24 s (6×6×6 k-mesh, 6 steps) on 4 vCPUs.", "r²SCANh single point, 2 runs (10 atoms, 4×4×4 k-mesh, spin-polarised): 11 to 15 s each on 16 vCPUs.", "PBEsol+U single point, 2 runs (10 atoms, 3×3×3 k-mesh, spin-polarised): 3 to 4 s each on 4 vCPUs.", "r²SCANh single point, 2 runs (10 atoms, 4×4×4 k-mesh, spin-polarised): 21 to 33 s each on 16 vCPUs.", "r²SCANh relaxation, 2 runs (10 atoms, 4×4×4 k-mesh, spin-polarised): 24 s (4 steps) and 41 s (5 steps) on 16 vCPUs.", "r²SCAN single point with band energies, 3 runs (10 atoms, 432 k-points, spin-polarised): from 7 s (bands at 94 k-points) to 9 s (bands at 60 k-points) on 16 vCPUs, summing to 24 s.", "r²SCANh single point with band energies (10 atoms, 4×4×4 k-mesh, bands at 4 k-points, spin-polarised): 15 s on 16 vCPUs (AMD EPYC).", "Together these used 67 vCPU-minutes."]}}